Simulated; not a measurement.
{"formula": "Cu3Sn(PO4)4", "space_group": "Pm", "property": "surface energy and band edges", "of": {"face": "(1 0 1)", "terminations": ["2 O, with O at 0.27 Å beneath it as cut", "2 O, with O at 0.15 Å beneath it as cut"]}, "method": {"name": "r²SCAN on a slab, with HSE06 for the band edges that are marked so", "program": "dft", "known_error": "Magnets with a gap are untested, and on ten faces of other crystals ionisation energies were on average 0.8 eV too low in r²SCAN and 0.4 eV off in HSE06, and up to 1.7 and 1.1 too low."}, "notes": ["The slab was started in the crystal's magnetic order, and no other was tried at the face.", "The band edges given are the crystal's own.", "The surface stress is rough: in our test on one face of a metal, it went from 0.8 to 1.9 N/m with the mesh and the thickness.", "The moments are sizes, for each element's outermost atoms, however deep those lie. Each is within a sphere whose radius is about 0.4 of its atom's shortest bond, so a change in that bond at the face changes the value by that alone.", "The cut breaks 3.0 Cu–O (1.85 to 1.86 Å) and 3.0 Sn–O (2.17 Å) bonds per nm², for the two new faces together.", "The slab's two sides differ, so its energy and stress are their means, and any pair of numbers is in the order of the terminations.", "The slab's atoms weren't shaken in DFT, so any distortion that orders the orbitals at the face may have been missed. In our tests with a U on six faces whose ions have a choice of orbitals, shaking lowered two surface energies, by 12 and 23%.", "The slab is bare and stoichiometric. A learned potential (PET-OMat) chose its cut and starting positions, from which r²SCAN relaxed it, with its middle held. A reconstruction may have been missed.", "The values leave out spin–orbit coupling.", "The remaining notes are on the crystal's structure and ground state.", "r²SCAN can choose the wrong magnetic order, or give one to a crystal that really has none."], "caution": "Some of these results are doubtful; see the notes after them.", "structure": {"cell": {"a": 5.027, "b": 5.987, "c": 9.917, "beta": 92.35}, "sites": [["Cu", "1a", 0, 0, 0], ["Cu", "1a", 0.243, 0, 0.4977], ["Cu", "1b", 0.5023, 0.5, 0.8861], ["Sn", "1b", 0.8362, 0.5, 0.403], ["P", "1a", 0.4342, 0, 0.8051], ["P", "1a", 0.8019, 0, 0.2883], ["P", "1b", 0.2995, 0.5, 0.59], ["P", "1b", 0.961, 0.5, 0.0789], ["O", "1a", 0.0993, 0, 0.3221], ["O", "1a", 0.1347, 0, 0.8309], ["O", "1a", 0.4632, 0, 0.6527], ["O", "1a", 0.76, 0, 0.1345], ["O", "1b", 0.031, 0.5, 0.2321], ["O", "1b", 0.2631, 0.5, 0.7407], ["O", "1b", 0.5934, 0.5, 0.5608], ["O", "1b", 0.6564, 0.5, 0.0583], ["O", "2c", 0.0946, 0.299, 0.0132], ["O", "2c", 0.1354, 0.3084, 0.5175], ["O", "2c", 0.5842, 0.2, 0.8712], ["O", "2c", 0.6602, 0.2052, 0.3507]], "relaxed_in": "r²SCAN", "starting_structure": "a calculated one from the Materials Project", "slab": {"atoms": 240, "thickness_A": 22.0, "surface_cell": {"a": 11.3, "b": 11.97, "gamma": 90.0}}}, "values": {"mean_surface_energy_J_per_m2": 0.51, "ionisation_energy_eV": [7.81, 7.27], "electron_affinity_eV": [7.49, 6.94], "ionisation_energy_hse06_eV": [8.46, 8.53], "electron_affinity_hse06_eV": [7.01, 7.08], "work_function_eV": [7.67, 7.13], "mean_tensile_surface_stress_averaged_over_directions_N_per_m": 0.3, "outer_atoms_move_out_from_slab_middle_A": [{"O": -0.12}, {"O": 0.26}], "moment_within_spheres_of_topmost_atoms_μB": [{"Cu": 0.48}, {"Cu": 0.64}], "their_moment_within_spheres_in_the_crystal_μB": [{"Cu": 0.63}, {"Cu": 0.0}]}, "ground_state": {"method": "r²SCAN", "program": "dft", "energy_above_hull_meV_per_atom": 80, "magnetic_order": "antiferromagnetic"}, "notes_on_the_results": {"notes": ["Those differ slightly, which adds to the error of any difference between the runs, and can by itself fail a check.", "Relaxing moves O atoms by up to 1.6 Å, so the values are of a face that has rearranged, and may no longer end as it was cut.", "The slab has no gap. That may be because its faces have states of their own or charge passes between them, but also because its d or f electrons have filled other orbitals than in the crystal, so all its values are doubtful.", "HSE06 was run on a mesh that is coarse for a slab with no gap, so its band edges are less sure.", "The remaining notes are on the crystal's structure and ground state.", "Without a U, the gap in r²SCAN of a compound with moments on an open d shell can be several times too narrow."]}, "run_times": {"this_property": ["The learned potential PET-OMat, first guess at the structure, which DFT may not use (48 atoms): 13 s on 4 vCPUs (Intel Xeon).", "The learned potential PET-OMat, screening and relaxations of candidate slabs, 7 runs: from 8 s (at most 96 atoms) to 17 min (at most 200 atoms, 9 faces) on 16 vCPUs, summing to 40 min.", "r²SCAN single point, 19 runs (spin-polarised): from 39 s (48 atoms, 72 k-points) to 22 min (96 atoms, 66 k-points, cell with vacuum) on 16 vCPUs, summing to 1.9 h.", "r²SCAN single point, 6 runs (spin-polarised, cell with vacuum): from 13 min (192 atoms, 30 k-points) to 79 min (240 atoms, 25 k-points) on 32 vCPUs, summing to 3.9 h.", "r²SCAN relaxation in a fixed cell (144 atoms, 6 k-points, spin-polarised, cell with vacuum, 9 steps): 2.9 h on 16 vCPUs (Intel Xeon).", "r²SCAN relaxation in a fixed cell, 5 runs (spin-polarised, cell with vacuum): from 1.7 min (48 atoms, 15 k-points, 9 steps) to 31 min (96 atoms, 32 k-points, 9 steps) on 16 vCPUs, summing to 57 min.", "r²SCAN relaxation in a fixed cell, 3 runs (16 k-points, spin-polarised, cell with vacuum): from 20 min (144 atoms, 7 steps) to 47 min (240 atoms, 6 steps) on 32 vCPUs (Intel Xeon), summing to 88 min.", "r²SCAN single point with band energies (192 atoms, 30 k-points, bands at 12 k-points, spin-polarised, cell with vacuum): 17 min on 32 vCPUs (Intel Xeon).", "r²SCAN single point with band energies, 2 runs (48 atoms, bands at 1 k-point, spin-polarised): 20 s (16 k-points) and 52 s (54 k-points) on 16 vCPUs.", "HSE06 single point with band energies (48 atoms, 16 k-points, bands at 2 k-points, spin-polarised): 4.8 min on 32 vCPUs (Intel Xeon).", "HSE06 single point, 2 runs (144 atoms, spin-polarised, cell with vacuum): 15 min (4 k-points) and 40 min (6 k-points) on 32 vCPUs.", "HSE06 single point (48 atoms, 12 k-points, spin-polarised, cell with vacuum): 3.9 min on 16 vCPUs (AMD EPYC).", "Together these used 318 vCPU-hours.", "These runs were for 4 cuts of its faces together."]}}